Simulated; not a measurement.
{"formula": "Ba2NiCoN2", "space_group": "Pmmm", "property": "relaxed structure and formation energy", "method": {"name": "r²SCAN", "program": "dft", "known_error": "On magnetic metals in our tests, it missed measured formation enthalpies by 0.08 eV per atom and volumes by 2% on average. Its competing phases and elements may have used any of our builds. Put on one zero, their energies agreed within 0.13 meV per atom in nine of ten, but about one magnetic run in fifty ended in another state."}, "notes": ["A learned potential took the relaxation's first steps, and DFT finished it. No distortion of lower symmetry was looked for, except any that an order of spins or orbitals brings, so the crystal may be unstable against one.", "The hull is built from a list of measured and predicted phases of these elements, in the same method. Most of those were relaxed by a learned potential and then loosely by DFT, which in a few left the potential's cell as it was.", "In our tests the cohesive energies of 22 transition metals missed by 0.4 eV per atom on average, and a compound carries its elements' errors in proportion.", "The states at the Fermi level are averaged over about 0.1 eV.", "A label such as N1 counts that element's sites, in the structure's order.", "Our list of phases has no other structure of this formula, so none was compared.", "r²SCAN can give a metal moments that are too large, or that the real one lacks, and can choose the wrong order."], "caution": "Some of these results are doubtful; see the notes after them.", "structure": {"cell": {"a": 3.638, "b": 3.607, "c": 8.563}, "sites": [["Ba", "2q", 0, 0, 0.2506], ["Ni", "1f", 0.5, 0.5, 0], ["Co", "1h", 0.5, 0.5, 0.5], ["N", "1b", 0.5, 0, 0], ["N", "1g", 0, 0.5, 0.5]], "relaxed_in": "r²SCAN", "before_relaxation": {"source": "a calculated one from the Open Quantum Materials Database", "space_group": "Pmmm", "cell": {"a": 3.611, "b": 3.644, "c": 8.643}, "sites": [["Ba", "2q", 0, 0, 0.2515], ["Ni", "1f", 0.5, 0.5, 0], ["Co", "1h", 0.5, 0.5, 0.5], ["N", "1b", 0.5, 0, 0], ["N", "1g", 0, 0.5, 0.5]]}}, "values": {"formation_energy_eV_per_atom": -0.485, "energy_above_hull_meV_per_atom": 85, "cohesive_energy_eV_per_atom": 4.32, "band_gap_eV": 0.0, "states_at_fermi_level_per_eV_per_atom": 0.27, "unenhanced_sommerfeld_coefficient_mJ_per_K2_per_mol_of_atoms": 0.64, "density_g_per_cm3": 6.21, "volume_Å3_per_atom": 18.73, "magnetic_order": "antiferromagnetic", "kind_of_order_is_decided_in_this_method": true, "net_moment_μB_per_formula_unit": 0.0, "dimensions_of_bonding": 3, "is_polar": false, "nearest_neighbours_Å": {"Ni–N": 1.8, "Co–N": 1.82, "Ba–N": 2.8}, "neighbours": {"Ba": "4 N (2 at 2.80 and 2 at 2.81 Å), 4 Co at 3.34 Å and 4 Ni at 3.34 Å", "Ni": "2 N at 1.80 Å (180° apart) and 8 Ba at 3.34 Å", "Co": "2 N at 1.82 Å (180° apart) and 8 Ba at 3.34 Å", "N1": "2 Ni at 1.80 Å (180° apart) and 4 Ba at 2.81 Å [NNi₂Ba₄ octahedron, angles 81 to 99°]", "N2": "2 Co at 1.82 Å (180° apart) and 4 Ba at 2.80 Å [NCo₂Ba₄ octahedron, angles 80 to 100°]"}, "shortest_distances_of_other_pairs_Å": {"Ba–Ba": 3.61, "Ni–Ni": 3.61, "Co–Co": 3.61}, "lowest_mixture_of_other_formulas": [{"formula": "BaCoN", "space_group": "Pnma", "share_of_atoms": 0.5, "formation_energy_eV_per_atom": -0.553, "structure_is_from": "the Materials Project"}, {"formula": "BaNiN", "space_group": "Pnma", "share_of_atoms": 0.5, "formation_energy_eV_per_atom": -0.586, "structure_is_from": "the Materials Project"}], "energy_above_that_mixture_meV_per_atom": 85}, "notes_on_the_results": {"notes": ["Through its 4 N, Ba shares edges with 2 Ba, and corners with 8 Ba (Ba–N–Ba 80 to 180°). That count leaves out Ni and Co.", "The formation energy is relative to bcc Ba, ferromagnetic fcc Ni, ferromagnetic fcc Co (lower in r²SCAN than its usual form) and N₂ molecules.", "Its electrons could fill whole bands, but these overlap the next by at least 0.82 eV.", "Without a U, r²SCAN may turn an insulating nitride with moments into a metal: in our tests HSE06 opened a gap of over 0.3 eV in 12 of 40 such metals."]}, "run_times": {"relaxation_and_ground_state": ["The learned potential PET-OMat, first guess at the structure, which DFT may not use (6 atoms): 10 s on 4 vCPUs (AMD EPYC).", "r²SCAN single point, 12 runs (6 atoms): from 12 s (384 k-points, light settings) to 41 s (770 k-points, spin-polarised) on 4 vCPUs, summing to 4.8 min.", "r²SCAN single point, 14 runs (spin-polarised): from 7 s (12 atoms, 243 k-points, light settings) to 40 s (24 atoms, 200 k-points) on 16 vCPUs, summing to 3.6 min.", "r²SCAN relaxation, 7 runs (spin-polarised): from 12 s (12 atoms, 192 k-points, 6 steps) to 62 s (24 atoms, 200 k-points, 4 steps) on 16 vCPUs, summing to 3.4 min.", "r²SCAN single point, 3 runs (12 atoms, spin-polarised, light settings): from 13 s (168 k-points) to 78 s (216 k-points) on 16 vCPUs, summing to 2.8 min.", "r²SCAN single point with band energies (12 atoms, 400 k-points, bands at 187 k-points, spin-polarised): 19 s on 16 vCPUs (AMD EPYC).", "Together these used 3.0 vCPU-hours."]}}